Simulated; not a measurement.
{"formula": "FeCo6Al5", "space_group": "Cmmm", "property": "magnetic ground state among collinear orders", "method": {"name": "r²SCAN", "program": "dft", "known_error": "On metals of V to Ni other than oxides and halides in our tests, it told rightly whether a magnet has a net moment or is an antiferromagnet in 82 of 96, made strong magnets' net moments 14% too large on average, and gave moments to 13 of 22 that have no magnetic order. Its competing phases and elements may have used one too. Put on one zero, their energies agreed within 0.13 meV per atom in nine of ten, but about one magnetic run in fifty ended in another state."}, "notes": ["The moments are spins alone, and a site's is that within a sphere whose radius is about 0.4 of its atom's shortest bond.", "A label such as Co1 counts that element's sites, in the structure's order.", "r²SCAN puts the magnetic metals Cr, Fe and Co too low in energy beside many of their compounds, so one that has been made can seem unstable, most of all where that element is among its competing phases.", "r²SCAN can give a metal moments that are too large, or that the real one lacks, and can choose the wrong order."], "caution": "Some of these results are doubtful; see the notes after them.", "values": {"magnetic_order": "antiferromagnetic", "kind_of_order_is_decided_in_this_method": true, "net_moment_μB_per_formula_unit": 0.0, "site_moments_μB": {"Fe": [3.03, -3.03], "Co1": [1.03, -1.03], "Co2": [0.75, -0.75], "Al2": [0.06, -0.06]}, "list_of_orders": [{"order": "the ground state's order (spins opposed in all of the Co1–Co1 pairs at 2.85 Å and none of the Co1–Fe pairs at 6.17 Å)", "energy_meV_per_magnetic_atom": -9.4}, {"order": "spins opposed in none of the Co1–Co1 pairs at 2.85 Å and half of the Co1–Fe pairs at 6.17 Å", "energy_meV_per_magnetic_atom": -2.2}, {"order": "parallel spins", "energy_meV_per_magnetic_atom": 0}]}, "structure": {"cell": {"a": 4.038, "b": 12.133, "c": 5.589}, "sites": [["Fe", "2a", 0, 0, 0], ["Co", "4l", 0, 0.5, 0.2484], ["Co", "8n", 0, 0.1655, 0.2492], ["Al", "2d", 0, 0, 0.5], ["Al", "4i", 0, 0.3335, 0], ["Al", "4j", 0, 0.3322, 0.5]], "relaxed_in": "r²SCAN", "starting_structure": "a calculated one from the Alexandria database"}, "ground_state": {"method": "r²SCAN", "program": "dft", "energy_above_hull_meV_per_atom": 31}, "notes_on_the_results": {"notes": ["By their coarse meshes of k-points, the list's energies can be several meV off.", "Spins are parallel out to 2.79 Å, and opposed in all of the Co2–Co2 pairs at 2.80 Å and in all of the Co1–Co1 pairs at 2.81 Å. The spins form (001) layers 1.4 to 2.8 Å apart, three up and three down.", "This is the lowest state found from 37 collinear starts. The list's distances and energies, per Fe or Co atom, are from rougher runs with fewer k-points, on the structure relaxed from parallel spins. With the two compared states relaxed and with the full k-points, this state lies 13.4 meV per Fe or Co atom below parallel spins. The list leaves out further states, from +27 up."]}}